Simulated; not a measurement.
{"formula": "NiI2", "space_group": "R-3m", "property": "the electronic and static permittivities, Born charges and optical vibrations at Γ", "method": {"name": "the dielectric response, starting from the crystal as relaxed in PBE+D3", "program": "our DFT code", "run_in": "PBE+D3", "as_run": ["Our DFT code calculated the response to a field and the vibrations at Γ by perturbation theory in PBE+D3, for the relaxed crystal, in its magnetic order."], "by_quantity": ["birefringence: PBE+D3, of the electrons alone, at long wavelengths; in size", "refractive index: PBE+D3, of the electrons alone, at long wavelengths"], "in_general": "Perturbation theory gives the electronic permittivity and, except in most magnets, the Born charges. Where it can't take the ground state's functional, another stands in. Harmonic vibrations give the ions' part. Against measurements, r²SCAN's electronic permittivity was typically 5% off (HSE06's 2%), at worst 31% high or 66% low, and the top frequency 3%. Across 120 crystals, r²SCAN's static permittivity was typically 4% off below 20, and 21% above. Our DFT code gives the electrons' response and force constants. A repeat uses VASP. Our own scripts take slopes where runs give only forces or Berry phases, impose symmetry and sum rules, find the modes, and apply Gonze and Lee's formulas.", "caveats": ["In our tests r²SCAN's ε∞ was 7% above measurement in GaAs, but 29% in Cu₂O, whose band edge has d states."]}, "notes": ["Our DFT code calculated the response to a field and the vibrations at Γ by perturbation theory in PBE+D3, for the relaxed crystal, in its magnetic order."], "caution": "Some of these results are doubtful; see the notes after them.", "values": {"electronic_permittivity": 13.27, "static_permittivity": 14.3, "refractive_index": 3.643, "birefringence": 0.146, "lowest_optical_vibration_at_Γ_in_cm⁻¹": 79, "highest_vibration_at_Γ_without_the_longitudinal_shift_in_cm⁻¹": 168, "highest_vibration_at_Γ_with_the_longitudinal_shift_in_cm⁻¹": 169}, "structure": {"cell": {"a": 3.903, "c": 18.812}, "sites": [["Ni", "3a", 0, 0, 0], ["I", "6c", 0, 0, 0.2535]], "relaxed_in": "PBE+D3", "starting_structure": "a calculated one from the Materials Project"}, "notes_on_the_results": {"notes": ["Electronic permittivity ε∞, with the ions held: 12.92 in the plane of a and b and 13.99 along c, with a mean of 13.27. Well below the gap and above the vibrations, the mean gives a refractive index of 3.643, and the birefringence is 0.146, with the higher index for a field along c. In PBE+D3, whose gaps are usually too narrow, the least direct gap is only 0.59 eV, so the index and the figures that follow from it may be too large. In our tests r²SCAN's ε∞ was 7% above measurement in GaAs, but 29% in Cu₂O, whose band edge has d states.", "Born charges in e, as means over directions: Ni +1.30 (principal values +0.63, +1.64 and +1.64), I −0.65 (principal values −0.82, −0.82 and −0.32).", "Static permittivity, with the ions free and the cell held: 14.3 in the plane of a and b and 14.2 along c, with a mean of 14.3. Of the 1.01 that the ions add to the mean, 0.95 comes from the vibration at 153 cm⁻¹ (kinetic energy 81% Ni and 19% I). The polar vibrations' mean frequency, weighted by what each adds and taken over inverse squares, is 154 cm⁻¹.", "Optical vibrations at Γ, without the longitudinal shift, in cm⁻¹: 79 (×2), 131, 153* (×2), 168*. Those marked * are infrared-active. The lowest one's kinetic energy is 100% I, and the highest one's 81% Ni and 19% I. With the field that a long polar wave brings, the highest frequency in any direction is 169 cm⁻¹."], "on_the_method": {"caveats": ["In PBE+D3, whose gaps are usually too narrow, the least direct gap is only 0.59 eV, so the index and the figures that follow from it may be too large."]}}, "run_times": {"this_calculation": ["Our DFT code, PBE+D3 DFPT Γ-point phonons, permittivity and Born charges with their ground state (6 atoms, 256 k-points, 1,024-point k-mesh for the field's response in a reduced basis, spin-polarised): 15 min on 16 vCPUs (Intel Xeon)."]}}